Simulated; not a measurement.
{"material": "amorphous SiO₂/largely crystalline HfO₂ with an oxide layer of 75% Pm and 25% Sn", "family": "dipole layers between amorphous silica and largely crystalline hafnia", "design": {"dopant": "Sn", "codopant": "Pm", "share": 75}, "added_cations_1e14_per_cm2": {"Pm": 5.44, "Sn": 1.81}, "method": "Learned potentials made this structure. NEP89 quenched the two films, and PET-MAD relaxed them, and then, with every mass set to 25 u, melted the middle of the stack at 5000 K, held it at 3200 K for 4.5 ps, cooled it to 1400 K in 9 ps and then to 100 K, and relaxed it. r²SCAN in our DFT code at 500 eV (PAW, Γ point, dipole correction) then relaxed it for up to 12 steps, towards 0.12 eV/Å. Atoms tagged 0 stayed where the potentials put them, and those tagged 2 moved as one body. The undoped stacks' and crystalline oxides' values were calculated beforehand in our DFT code, with the same PAW files. A threshold shift is the vacuum step of a blank, which is the same stack with a layer of HfO₂, less this stack's. The learned potential is poor for open 4f shells, so it melted La in place of Pm, and only the DFT relaxation tells the two apart. There Pm is trivalent, with its 4f electrons held in the core, so their levels are left out of the gap.", "check_against_measurements": "This method missed its check: for six elements, differences between mean shifts were 0.32 V off, where 0.25 was allowed and predicting no change gives 0.44. That supports a large change's direction, and not its size. The other quantities are unchecked. No measured shift was compared for Pm. No measured shift was compared for Sn.", "limits": "There is no silicon channel, gate metal or fixed charge, and the layer was put at the interface by hand. The potentials have no explicit long-range electrostatics. PET-MAD's energies favour large dipoles more than r²SCAN's do, so it probably exaggerates differences between layers. The slab's free faces can set its gap. The melt's height is fixed by an assumed volume for each oxide, which the added thickness mostly repeats.", "note": "This is one small glass. Its step scatters from glass to glass by 0.6 to 1.2 V, depending on the layer, so only the mean of many is a prediction. A state's shares are as our DFT code divides it among the atoms, and another division would give other shares.", "caution": "Some of these results are doubtful; see the notes after them.", "zero_of_the_shifts": "The blank only adds HfO₂ to HfO₂, which should shift nothing, yet its vacuum step lies 0.26 ± 0.05 V from that of the stack with no layer, for an unknown cause. So the zero of these shifts is unsure by about that much, and those from the blank were mostly more negative than the measured ones.", "threshold_shift_of_all_cells_V": {"mean": -0.425, "standard_error": 0.08, "cells": 123, "mean_from_the_stack_with_no_layer": -0.168}, "r2SCAN": {"vacuum_step_hafnia_less_silica_eV": -1.486, "slab_gap_eV": 3.794, "highest_filled_state_shares": {"O": 0.95, "Si": 0.01, "Hf": 0.0, "Pm": 0.03, "Sn": 0.01}, "lowest_empty_state_shares": {"O": 0.57, "Si": 0.04, "Hf": 0.08, "Pm": 0.1, "Sn": 0.23}, "threshold_shift_V": 0.134, "largest_force_left_eV_per_angstrom": 0.08, "dopants": {"Pm": {"effective_coordination_number": 5.27, "oxygen_bond_angstrom": 2.37, "share_of_its_oxygens_on_Si": 0.69, "share_of_its_oxygens_on_Hf": 0.27}, "Sn": {"effective_coordination_number": 4.98, "oxygen_bond_angstrom": 2.04, "share_of_its_oxygens_on_Si": 0.55, "share_of_its_oxygens_on_Hf": 0.27}}, "Si_O_Si_bridges": 38, "oxygens_on_one_Si": 20, "O_O_bonds": 0}, "structure_from_the_learned_potentials": {"cell_angstrom": [10.5, 10.5, 29.0], "elements": "O O O O Si O O Si O Si O Si O O O O O Si Si O O Si Si Si O Si O O O Si O O O Si Si O O O Si O Si O O Si O Si O O Si O O O O O Si O O O O O O Si O Si Si O O O Si O O Si O O Hf O O O O O Hf O Hf Hf O O O Hf Hf O Hf Hf O O Hf Hf O O O O O O O O O Hf O O Hf Hf O O O O O O O Hf O O O Hf Hf Hf O Hf Hf O O O Hf O O O Hf O O O Hf O Hf O Hf O O O O O Pm Sn O Pm O Pm Pm Sn O O O O O O Pm Pm O", "tags": "111010101100111010101010011111110101000001110000000000011001110011110001112212122212112122222111111122121221212212112121112111222212211221112122111111111111111111111", "positions_angstrom": [[3.903, 5.254, 11.753], [7.569, 8.242, 9.59], [9.413, 1.997, 12.351], [5.884, 2.443, 5.449], [1.158, 10.434, 10.397], [0.564, 1.267, 5.364], [3.371, 6.317, 14.695], [8.22, 1.629, 8.249], [8.974, 6.121, 9.302], [4.337, 5.014, 10.231], [4.979, 0.571, 7.214], [3.121, 4.092, 7.631], [5.5, 4.802, 14.815], [0.44, 9.034, 9.751], [7.779, 6.664, 11.617], [8.508, 2.124, 5.209], [5.738, 8.536, 11.651], [9.2, 8.319, 5.826], [1.834, 8.65, 8.914], [8.0, 7.351, 5.22], [5.603, 1.019, 9.714], [5.835, 0.018, 8.467], [7.244, 8.224, 11.209], [1.862, 1.843, 8.726], [3.276, 1.653, 5.58], [4.486, 7.606, 9.041], [8.436, 2.006, 9.801], [3.228, 4.884, 9.046], [10.465, 6.354, 11.563], [9.537, 5.664, 15.181], [8.723, 4.293, 11.122], [2.931, 7.644, 9.632], [7.012, 6.582, 7.497], [9.093, 5.862, 10.907], [3.934, 6.487, 6.118], [2.577, 10.001, 9.643], [9.583, 1.3, 7.446], [5.411, 6.386, 5.424], [4.66, 1.943, 6.398], [0.157, 7.94, 5.177], [6.974, 6.236, 5.896], [1.289, 10.327, 11.958], [3.162, 2.106, 9.649], [8.418, 2.692, 11.271], [1.915, 0.639, 7.634], [9.534, 1.0, 5.842], [1.792, 3.168, 7.763], [2.84, 7.321, 5.259], [8.152, 7.243, 8.457], [7.395, 0.229, 8.061], [2.162, 9.77, 5.373], [4.149, 7.168, 7.56], [7.429, 4.682, 5.577], [3.195, 5.057, 6.344], [1.643, 8.293, 5.756], [7.009, 2.594, 12.082], [5.224, 6.358, 9.8], [9.048, 9.944, 5.575], [7.467, 2.858, 7.491], [10.148, 4.282, 15.793], [5.176, 3.6, 10.326], [4.802, 6.088, 15.518], [4.41, 3.12, 7.488], [1.981, 0.748, 5.989], [4.577, 2.041, 10.466], [0.703, 1.37, 9.77], [5.237, 9.044, 8.864], [4.337, 1.422, 11.918], [7.337, 3.072, 5.883], [9.196, 7.953, 7.429], [1.437, 8.235, 7.353], [9.502, 9.96, 16.001], [7.367, 8.534, 20.215], [2.144, 0.815, 18.072], [2.119, 0.441, 23.396], [0.366, 6.839, 23.82], [8.146, 2.201, 14.94], [2.122, 9.688, 21.811], [5.471, 3.074, 18.045], [5.62, 9.695, 21.808], [9.118, 0.442, 23.393], [5.619, 7.168, 22.009], [8.992, 9.865, 19.774], [5.619, 0.445, 23.392], [4.06, 5.641, 19.635], [0.162, 8.776, 16.306], [5.619, 1.918, 22.002], [5.681, 9.702, 19.55], [7.37, 8.282, 22.291], [7.37, 4.399, 23.765], [5.619, 5.694, 23.396], [0.371, 3.027, 22.293], [3.87, 4.398, 23.768], [9.468, 6.171, 18.807], [5.486, 9.223, 16.106], [0.457, 2.042, 18.26], [2.058, 8.726, 18.329], [1.681, 6.328, 19.34], [2.184, 3.272, 18.132], [0.377, 3.506, 20.065], [0.369, 4.397, 23.765], [9.12, 7.163, 21.999], [7.392, 0.456, 19.272], [7.372, 6.842, 23.818], [5.954, 8.284, 18.028], [7.37, 3.031, 22.291], [2.119, 7.16, 22.005], [2.126, 8.51, 13.634], [3.868, 8.28, 22.295], [8.959, 4.411, 19.633], [7.37, 9.649, 23.766], [0.368, 9.647, 23.762], [7.333, 3.326, 20.227], [2.119, 1.91, 22.004], [3.977, 0.493, 19.899], [3.954, 8.456, 20.03], [3.867, 6.84, 23.823], [5.613, 4.344, 19.596], [9.12, 1.913, 22.004], [1.01, 3.514, 13.452], [3.871, 3.13, 20.151], [2.263, 4.515, 19.726], [3.869, 3.031, 22.293], [3.456, 7.163, 18.345], [8.592, 6.508, 16.207], [2.08, 10.031, 19.723], [2.119, 5.691, 23.397], [5.619, 4.446, 21.81], [3.869, 1.59, 23.82], [3.871, 9.648, 23.768], [3.878, 1.828, 18.43], [7.368, 1.592, 23.817], [9.117, 9.691, 21.808], [5.852, 7.364, 15.372], [7.704, 7.119, 17.881], [9.12, 4.44, 21.807], [0.369, 1.588, 23.823], [7.089, 5.523, 18.914], [0.368, 7.582, 18.259], [0.308, 8.618, 20.153], [9.119, 5.693, 23.391], [9.157, 3.07, 18.188], [0.37, 8.276, 22.291], [2.122, 4.439, 21.812], [7.791, 9.896, 16.102], [9.022, 8.648, 18.179], [5.218, 0.349, 17.59], [9.864, 0.787, 16.947], [3.882, 9.757, 12.48], [2.004, 7.761, 15.435], [1.721, 6.643, 17.002], [1.872, 5.398, 12.935], [8.246, 9.253, 11.967], [6.411, 4.756, 12.853], [7.451, 0.496, 13.485], [9.717, 3.122, 14.118], [3.632, 8.585, 16.389], [9.625, 10.186, 14.383], [8.679, 4.994, 13.893], [0.229, 6.624, 14.505], [0.181, 0.678, 19.708], [5.353, 10.189, 14.356], [10.392, 8.607, 12.81], [7.404, 1.787, 17.219], [4.503, 5.937, 17.101]]}, "structure_after_r2SCAN": {"cell_angstrom": [10.5, 10.5, 29.0], "elements": "O O O O Si O O Si O Si O Si O O O O O Si Si O O Si Si Si O Si O O O Si O O O Si Si O O O Si O Si O O Si O Si O O Si O O O O O Si O O O O O O Si O Si Si O O O Si O O Si O O Hf O O O O O Hf O Hf Hf O O O Hf Hf O Hf Hf O O Hf Hf O O O O O O O O O Hf O O Hf Hf O O O O O O O Hf O O O Hf Hf Hf O Hf Hf O O O Hf O O O Hf O O O Hf O Hf O Hf O O O O O Pm Sn O Pm O Pm Pm Sn O O O O O O Pm Pm O", "tags": "111010101100111010101010011111110101000001110000000000011001110011110001112212122212112122222111111122121221212212112121112111222212211221112122111111111111111111111", "positions_angstrom": [[3.706, 5.282, 11.709], [7.561, 8.23, 9.591], [9.328, 1.891, 12.364], [5.884, 2.443, 5.449], [1.154, 10.434, 10.405], [0.564, 1.267, 5.364], [3.146, 6.065, 14.504], [8.22, 1.629, 8.249], [8.93, 6.076, 9.284], [4.252, 5.021, 10.242], [4.979, 0.571, 7.214], [3.121, 4.092, 7.631], [5.29, 4.542, 14.482], [0.436, 9.018, 9.767], [7.654, 6.574, 11.566], [8.508, 2.124, 5.209], [5.659, 8.522, 11.559], [9.2, 8.319, 5.826], [1.828, 8.648, 8.916], [8.0, 7.351, 5.22], [5.604, 1.052, 9.693], [5.835, 0.018, 8.467], [7.176, 8.168, 11.195], [1.862, 1.843, 8.726], [3.276, 1.653, 5.58], [4.482, 7.604, 9.047], [8.435, 1.966, 9.801], [3.194, 4.888, 9.031], [10.365, 6.306, 11.54], [9.374, 5.616, 15.053], [8.632, 4.224, 11.121], [2.921, 7.641, 9.619], [7.012, 6.582, 7.497], [8.996, 5.794, 10.884], [3.934, 6.487, 6.118], [2.566, 10.003, 9.64], [9.583, 1.3, 7.446], [5.411, 6.386, 5.424], [4.66, 1.943, 6.398], [0.157, 7.94, 5.177], [6.974, 6.236, 5.896], [1.252, 10.295, 11.962], [3.158, 2.121, 9.64], [8.361, 2.607, 11.282], [1.915, 0.639, 7.634], [9.534, 1.0, 5.842], [1.792, 3.168, 7.763], [2.84, 7.321, 5.259], [8.152, 7.243, 8.457], [7.395, 0.229, 8.061], [2.162, 9.77, 5.373], [4.149, 7.168, 7.56], [7.429, 4.682, 5.577], [3.195, 5.057, 6.344], [1.643, 8.293, 5.756], [6.945, 2.478, 12.074], [5.188, 6.331, 9.81], [9.048, 9.944, 5.575], [7.467, 2.858, 7.491], [10.034, 4.286, 15.721], [5.11, 3.608, 10.434], [4.651, 5.85, 15.162], [4.41, 3.12, 7.488], [1.981, 0.748, 5.989], [4.548, 2.007, 10.487], [0.706, 1.37, 9.774], [5.236, 9.041, 8.84], [4.252, 1.315, 11.889], [7.337, 3.072, 5.883], [9.196, 7.953, 7.429], [1.437, 8.235, 7.353], [9.489, 9.659, 15.886], [7.417, 8.048, 19.936], [2.146, 0.462, 17.906], [2.158, 0.004, 23.179], [0.405, 6.403, 23.603], [8.188, 1.974, 14.974], [2.161, 9.251, 21.594], [5.533, 2.672, 17.836], [5.658, 9.258, 21.591], [9.157, 0.005, 23.177], [5.658, 6.731, 21.792], [9.059, 9.538, 19.583], [5.658, 0.008, 23.175], [4.104, 5.2, 19.323], [0.203, 8.527, 16.179], [5.658, 1.481, 21.785], [5.682, 9.316, 19.319], [7.409, 7.845, 22.075], [7.408, 3.963, 23.548], [5.657, 5.258, 23.18], [0.409, 2.59, 22.077], [3.909, 3.962, 23.551], [9.493, 5.851, 18.712], [5.488, 8.904, 15.829], [0.48, 1.709, 18.111], [2.108, 8.365, 18.178], [1.722, 5.925, 19.108], [2.208, 2.916, 17.9], [0.413, 3.099, 19.852], [0.408, 3.96, 23.548], [9.158, 6.726, 21.782], [7.409, 0.056, 19.144], [7.411, 6.405, 23.602], [5.955, 7.951, 17.758], [7.409, 2.595, 22.074], [2.158, 6.724, 21.789], [2.091, 8.332, 13.436], [3.907, 7.843, 22.079], [8.971, 4.038, 19.426], [7.408, 9.213, 23.55], [0.406, 9.21, 23.545], [7.38, 2.888, 20.018], [2.158, 1.474, 21.787], [4.003, 0.088, 19.685], [4.051, 8.014, 19.83], [3.906, 6.403, 23.607], [5.663, 3.904, 19.4], [9.159, 1.477, 21.787], [0.879, 3.434, 13.375], [3.904, 2.708, 19.934], [2.31, 4.12, 19.502], [3.907, 2.594, 22.076], [3.472, 6.779, 18.124], [8.45, 6.428, 16.133], [2.08, 9.682, 19.538], [2.157, 5.254, 23.18], [5.657, 4.009, 21.593], [3.907, 1.154, 23.603], [3.909, 9.212, 23.552], [3.916, 1.427, 18.2], [7.407, 1.155, 23.6], [9.155, 9.254, 21.592], [5.621, 7.156, 14.84], [7.705, 6.856, 17.951], [9.159, 4.003, 21.591], [0.408, 1.152, 23.606], [7.125, 5.128, 18.799], [0.396, 7.211, 18.073], [0.342, 8.235, 19.96], [9.158, 5.256, 23.174], [9.171, 2.722, 17.98], [0.409, 7.84, 22.074], [2.16, 4.003, 21.596], [7.773, 9.67, 15.946], [9.094, 8.371, 17.986], [5.272, -0.003, 17.416], [9.828, 0.437, 16.893], [3.895, 9.687, 12.489], [1.943, 7.621, 15.261], [1.739, 6.385, 16.775], [1.711, 5.319, 12.84], [8.203, 9.139, 11.991], [6.376, 4.642, 12.66], [7.535, 0.364, 13.47], [9.632, 3.053, 14.123], [3.593, 8.453, 16.12], [9.636, 9.937, 14.284], [8.484, 4.86, 13.837], [0.044, 6.564, 14.323], [0.221, 0.322, 19.57], [5.424, 10.073, 14.206], [10.41, 8.534, 12.648], [7.442, 1.367, 17.123], [4.512, 5.747, 16.771]]}, "notes_on_the_results": {"known_limit": "Where our DFT code holds a lanthanide's 4f shell in the core, it uses pslibrary's PAW files with an added f projector. That projector was set by agreement with VASP, so a repeat in VASP isn't wholly independent. "}, "run_times": ["melt and quench of 2 cells with the learned potential PET-MAD, 64 runs (165 atoms): 2,199 to 6,314 s each on 4 vCPUs (AMD EPYC, Intel Xeon).", "r²SCAN relaxation in our DFT code, 126 runs (165 atoms): 157 to 1,215 s each on 16 vCPUs (AMD EPYC, Intel Xeon).", "HSE06 single point in our DFT code, 4 runs (165 atoms): 413 to 1,012 s each on 16 vCPUs (AMD EPYC, Intel Xeon)."]}